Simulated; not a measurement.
{"formula": "Ba5Pu2O12", "space_group": "P-1", "property": "magnetic ground state among collinear orders", "method": {"name": "r²SCAN", "program": "dft", "known_error": "On compounds of Ce, Yb and the actinides in our tests, it told rightly whether a magnet has a net moment or is an antiferromagnet in 29 of 41, and gave moments to 30 of 43 that have no magnetic order."}, "notes": ["The moments are spins alone, and a site's is that within a sphere whose radius is about 0.4 of its atom's shortest bond.", "A label such as O1 counts that element's sites, in the structure's order.", "The values with spin–orbit coupling rest on a further run, with no atom moved and the spins started along c. All the others leave it out. A small change in an actinide's spin doesn't show that the coupling matters little.", "A partly filled 5f shell has several states in r²SCAN, and a calculation can end in one that is up to 0.1 eV per atom above the lowest, with another gap and another ranking of the magnetic orders.", "The moments on plutonium are the spins alone, without the orbital moment, which opposes the spin and is usually as large or larger. The real moments on plutonium, and their order, may be quite different, or they may vanish.", "r²SCAN puts the filled 5f levels of plutonium too high and the empty ones too low, so the real gap may be much wider than r²SCAN's, as it was by 1.5 to 2 eV in our tests of three dioxides.", "With spin–orbit coupling a gap in r²SCAN is usually too narrow, so it needn't be nearer the real one than the gap without."], "caution": "Some of these results are doubtful; see the notes after them.", "structure": {"cell": {"a": 6.019, "b": 6.836, "c": 9.145, "alpha": 95.49, "beta": 91.75, "gamma": 103.31}, "sites": [["Ba", "1a", 0, 0, 0], ["Ba", "2i", 0.2202, 0.2286, 0.4935], ["Ba", "2i", 0.3237, 0.6805, 0.2138], ["Pu", "2i", 0.3131, 0.7795, 0.7281], ["O", "2i", 0.0075, 0.3771, 0.2953], ["O", "2i", 0.2216, 0.0527, 0.7601], ["O", "2i", 0.2913, 0.7494, 0.9407], ["O", "2i", 0.2996, 0.8137, 0.5145], ["O", "2i", 0.3594, 0.0696, 0.2424], ["O", "2i", 0.433, 0.5282, 0.6753]], "relaxed_in": "r²SCAN", "starting_structure": "a calculated one from the Alexandria database"}, "values": {"magnetic_order": "antiferromagnetic", "kind_of_order_is_decided_in_this_method": false, "net_moment_μB_per_formula_unit": 0.0, "site_moments_μB": {"Pu": [1.16, -1.16], "O1": [0.06, -0.06], "O2": [0.07, -0.07], "O3": [0.06, -0.06], "O4": [0.07, -0.07], "O5": [0.06, -0.06], "O6": [0.06, -0.06]}, "with_spin_orbit": {"sizes_of_spin_moments_μB": {"Pu": 1.07}}, "without_it_on_the_same_k_points": {"sizes_of_spin_moments_μB": {"Pu": 1.16}}, "list_of_orders": [{"order": "spins opposed in none of the Pu–Pu pairs at 5.61 Å, all at 5.67 Å and none at 6.02 Å", "energy_meV_per_magnetic_atom": -0.3}, {"order": "spins opposed in none of the Pu–Pu pairs at 5.61 Å, all at 5.67 Å and all at 6.02 Å", "energy_meV_per_magnetic_atom": -0.3}, {"order": "spins opposed in all of the Pu–Pu pairs at 5.61 Å, none at 5.67 Å and none at 6.02 Å", "energy_meV_per_magnetic_atom": -0.2}, {"order": "spins opposed in all of the Pu–Pu pairs at 5.61 Å, none at 5.67 Å and all at 6.02 Å", "energy_meV_per_magnetic_atom": -0.2}, {"order": "the ground state's order (spins opposed in all of the Pu–Pu pairs at 5.61 Å, all at 5.67 Å and none at 6.02 Å)", "energy_meV_per_magnetic_atom": -0.2}, {"order": "parallel spins", "energy_meV_per_magnetic_atom": 0}]}, "ground_state": {"method": "r²SCAN", "program": "dft", "energy_above_hull_meV_per_atom": 61}, "notes_on_the_results": {"notes": ["By their coarse meshes of k-points, the list's energies can be several meV off.", "The lowest orders that were compared lie within 1 meV per magnetic atom of each other, so in this method the crystal would order only below about 10 K, if at all, unless other pairs of spins couple more strongly.", "The magnetic order is undecided, since the lowest states are too close to rank with confidence. One of them has a net moment of 2.0 μB per formula unit, and the values are for another. Spins are opposed in all of the Pu–Pu pairs at 5.61 Å and in all at 5.67 Å. The spins form alternating (001) layers, 4.2 to 4.9 Å apart.", "This is the lowest state found from 17 collinear starts. The list's distances and energies, per Pu, are from rougher runs with fewer k-points, on the structure relaxed from parallel spins. With the full k-points, and relaxed only where that promised a gain, this state lies 0.2 meV per Pu below parallel spins. Relaxing this order promised next to no gain, so its structure is the one to which the parallel start relaxed. The order that is lowest in the list has no final run to set against this one, so the pattern of the opposed spins is in doubt. The gap depends on the order: in r²SCAN and on the same k-points, another state, with a net moment of 2.0 μB per formula unit, has a gap that is 0.07 eV narrower. The list leaves out further states, from −0.2 up."]}}